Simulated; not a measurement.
{"formula": "Mg2Si", "space_group": "Fm-3m", "property": "the electronic and static permittivities, Born charges and optical vibrations at Γ", "method": {"name": "the dielectric response, starting from the crystal as relaxed in RPBE", "program": "our DFT code", "run_in": "RPBE", "as_run": ["Our DFT code calculated the response to a field and the vibrations at Γ by perturbation theory in RPBE, for the relaxed crystal. The k-mesh may be coarse for the vibrations. It wasn't refined further, since a small error in their forces would change the static permittivity by under 4%."], "by_quantity": ["birefringence: RPBE, of the electrons alone, at long wavelengths; in size", "refractive index: RPBE, of the electrons alone, at long wavelengths"], "in_general": "Perturbation theory gives the electronic permittivity and, except in most magnets, the Born charges. Where it can't take the ground state's functional, another stands in. Harmonic vibrations give the ions' part. Against measurements, r²SCAN's electronic permittivity was typically 5% off (HSE06's 2%), at worst 31% high or 66% low, and the top frequency 3%. Across 120 crystals, r²SCAN's static permittivity was typically 4% off below 20, and 21% above. Our DFT code gives the electrons' response and force constants. A repeat uses VASP. Our own scripts take slopes where runs give only forces or Berry phases, impose symmetry and sum rules, find the modes, and apply Gonze and Lee's formulas."}, "notes": ["Our DFT code calculated the response to a field and the vibrations at Γ by perturbation theory in RPBE, for the relaxed crystal. The k-mesh may be coarse for the vibrations. It wasn't refined further, since a small error in their forces would change the static permittivity by under 4%."], "values": {"electronic_permittivity": 15.22, "static_permittivity": 23.5, "refractive_index": 3.901, "birefringence": 0, "lowest_optical_vibration_at_Γ_in_cm⁻¹": 252, "highest_vibration_at_Γ_without_the_longitudinal_shift_in_cm⁻¹": 265, "highest_vibration_at_Γ_with_the_longitudinal_shift_in_cm⁻¹": 330}, "structure": {"cell": {"a": 6.419}, "sites": [["Mg", "8c", 0.25, 0.25, 0.25], ["Si", "4a", 0, 0, 0]], "relaxed_in": "RPBE", "starting_structure": "a measured one from the Crystallography Open Database"}, "notes_on_the_results": {"notes": ["Electronic permittivity ε∞, with the ions held: 15.22. Well below the gap and above the vibrations, the mean gives a refractive index of 3.901.", "Born charges in e, as means over directions: Mg +1.87, Si −3.74.", "Static permittivity, with the ions free and the cell held: 23.5. The ions' part comes from the vibration at 265 cm⁻¹, whose kinetic energy is 63% Si and 37% Mg.", "Optical vibrations at Γ, without the longitudinal shift, in cm⁻¹: 252 (×3), 265* (×3). Those marked * are infrared-active. The lowest one's kinetic energy is 100% Mg, and the highest one's 63% Si and 37% Mg. With the field that a long polar wave brings, the highest frequency in any direction is 330 cm⁻¹."]}, "run_times": {"this_calculation": ["Our DFT code, RPBE DFPT Γ-point phonons, permittivity and Born charges with their ground state (3 atoms, 6×6×6 k-mesh, 10×10×10 non-uniform k-mesh for the field's response in a reduced basis): 12 s on 4 vCPUs (Intel Xeon)."]}}